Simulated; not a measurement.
{"formula": "Ni6MnO8", "space_group": "Fm-3m", "property": "surface energy and band edges", "of": {"face": "(1 0 0)", "terminations": ["Ni2MnO4, with O at 1.91 Å beneath it as cut", "O, with Ni4O2 at 0.18 Å beneath it as cut"]}, "method": {"name": "r²SCAN+U (U = 2.4 eV on Ni and 1.7 eV on Mn) on a slab, with HSE06 for the band edges that are marked so", "program": "dft", "known_error": "Magnets with a gap are untested, and on ten faces of other crystals ionisation energies were on average 0.8 eV too low in r²SCAN and 0.4 eV off in HSE06, and up to 1.7 and 1.1 too low. No slab in those tests had a U."}, "notes": ["The slab was started in the crystal's magnetic order, and no other was tried at the face.", "The band edges are the crystal's own, and leave out the face's states in the gap, which either side may hold.", "The moments are sizes, for each element's outermost atoms, however deep those lie. Each is within a sphere whose radius is about 0.4 of its atom's shortest bond, so a change in that bond at the face changes the value by that alone.", "The cut breaks 17.3 Ni–O (2.08 to 2.09 Å) and 2.9 Mn–O (1.91 Å) bonds per nm², for the two new faces together.", "The slab's two sides differ, so its energy and stress are their means, and any pair of numbers is in the order of the terminations.", "With a U, the d or f electrons at a face may have several states, and no other was sought.", "The slab is bare and stoichiometric. A learned potential (PET-OMat) chose its cut and starting positions, from which r²SCAN+U relaxed it, with its middle held. A reconstruction may have been missed.", "The remaining notes are on the crystal's structure and ground state.", "In our tests on oxides, the gap in r²SCAN with a U missed measured ones by 0.5 eV on average, and was about as often too wide as too narrow.", "r²SCAN+U can choose the wrong magnetic order, or give one to a crystal that really has none."], "caution": "The crystal's structure or ground state is in some doubt; see the notes after the results.", "structure": {"cell": {"a": 8.333}, "sites": [["Ni", "24d", 0, 0.25, 0.25], ["Mn", "4a", 0, 0, 0], ["O", "8c", 0.25, 0.25, 0.25], ["O", "24e", 0.2287, 0, 0]], "relaxed_in": "r²SCAN+U (U = 2.4 eV on Ni and 1.7 eV on Mn)", "starting_structure": "a measured one from the Crystallography Open Database", "slab": {"atoms": 75, "thickness_A": 20.8, "surface_cell": {"a": 5.88, "b": 5.9, "gamma": 90.0}}}, "values": {"mean_surface_energy_J_per_m2": 1.18, "ionisation_energy_eV": [5.98, 5.81], "electron_affinity_eV": [3.63, 3.45], "ionisation_energy_hse06_eV": [6.54, 6.33], "electron_affinity_hse06_eV": [3.13, 2.91], "filled_surface_states_above_valence_top_eV": 0.32, "empty_surface_states_below_conduction_bottom_eV": 0.63, "mean_tensile_surface_stress_averaged_over_directions_N_per_m": 2.6, "outer_atoms_move_out_from_slab_middle_A": [{"O": -0.02, "Ni": -0.01, "Mn": -0.13}, {"O": 0.07}], "moment_within_spheres_of_topmost_atoms_μB": [{"Ni": 1.67, "Mn": 2.61}, {"Ni": 1.65, "Mn": 2.66}], "their_moment_within_spheres_in_the_crystal_μB": [{"Ni": 1.67, "Mn": 2.67}, {"Ni": 1.67, "Mn": 2.67}]}, "ground_state": {"method": "r²SCAN+U", "program": "dft", "energy_above_hull_meV_per_atom": 1, "magnetic_order": "ferrimagnetic", "kind_of_order_is_decided_in_this_method": false}, "notes_on_the_results": {"notes": ["The remaining notes are on the crystal's structure and ground state.", "The magnetic order is undecided, since most of the net moment is that of Mn spins, alone or in chains or layers, on which the other spins' couplings largely cancel, and no order was obtained that differs only in that these alternate.", "In its magnetic order, a distortion strains the crystal by up to 0.3%, which is averaged out in the structure that is given."]}, "run_times": {"this_property": ["The learned potential PET-OMat, first guess at the structure, which DFT may not use (15 atoms): 9 s on 4 vCPUs (AMD EPYC).", "The learned potential PET-OMat, screening and relaxations of candidate slabs, 3 runs: from 52 s (at most 96 atoms, 1 face) to 2.8 min (at most 96 atoms, 6 faces) on 16 vCPUs, summing to 5.5 min.", "r²SCAN+U single point, 6 runs (spin-polarised): from 26 s (45 atoms, 9 k-points, cell with vacuum) to 4.7 min (135 atoms, 6 k-points, cell with vacuum) on 16 vCPUs (AMD EPYC), summing to 16 min.", "r²SCAN+U single point (15 atoms, 78 k-points, spin-polarised): 43 s on 4 vCPUs (AMD EPYC).", "r²SCAN+U single point, 2 runs (135 atoms, 42 k-points, spin-polarised, cell with vacuum): 17 to 19 min each on 32 vCPUs (AMD EPYC).", "r²SCAN+U single point, 2 runs (spin-polarised): 47 s (15 atoms, 96 k-points) and 4.5 min (45 atoms, 16 k-points, cell with vacuum) on 4 vCPUs (Intel Xeon).", "r²SCAN+U relaxation in a fixed cell (45 atoms, 9 k-points, spin-polarised, cell with vacuum, 5 steps): 6 s on one H100 GPU.", "r²SCAN+U relaxation in a fixed cell (75 atoms, 9 k-points, spin-polarised, cell with vacuum, 4 steps): 91 s on 16 vCPUs (AMD EPYC).", "r²SCAN+U single point with band energies (75 atoms, 16 k-points, bands at 28 k-points, spin-polarised, cell with vacuum): 5.3 min on 16 vCPUs (AMD EPYC).", "r²SCAN+U single point with band energies (15 atoms, 4×4×4 k-mesh, bands at 1 k-point, spin-polarised): 12 s on 4 vCPUs (AMD EPYC).", "HSE06 single point with band energies (15 atoms, 4×4×4 k-mesh, bands at 1 k-point, spin-polarised): 2.8 min on 16 vCPUs (Intel Xeon).", "HSE06 single point (45 atoms, 9 k-points, spin-polarised, cell with vacuum): 3.5 min on 16 vCPUs (AMD EPYC).", "Together these used 29 vCPU-hours and 6 s of an H100.", "These runs were for 3 cuts of its faces together."]}}